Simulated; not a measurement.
{"formula": "Cs2HgF", "space_group": "C2/m", "property": "Bader charges", "method": {"name": "r²SCAN+rVV10, with Bader's analysis of the density", "program": "our DFT code", "known_error": "In our tests on over 100 crystals, our DFT code's and VASP's mean charges of an element differed by 0.01 e in the median, and by about 0.3 e at most, in perchlorates, where our DFT code's match a calculation with all the electrons."}, "notes": ["Sites are numbered by element in the order of the structure's list, and are given only where an element's atoms differ by 0.05 e or more.", "A Bader charge is not an oxidation state: in a salt it's usually smaller, and in an alloy it also counts how the atoms share the space.", "Our own script averages the atoms' charges, and gives any maximum of the density on a bond between two like atoms of a non-metal or metalloid to those atoms.", "Electrons between the atoms, as in an electride, count as an atom's unless the density has a maximum there.", "The values leave out spin–orbit coupling."], "values": {"mean_charges_e": {"Cs": 0.76, "Hg": -0.62, "F": -0.89}, "charges_of_unlike_sites_e": {"Cs1": 0.68, "Cs2": 0.83}, "mean_basin_volumes_Å3": {"Cs": 42.0, "Hg": 47.7, "F": 19.2}}, "structure": {"cell": {"a": 21.948, "b": 5.932, "c": 4.724, "beta": 95.59}, "sites": [["Cs", "4i", 0.0879, 0, 0.3003], ["Cs", "4i", 0.2889, 0, 0.7827], ["Hg", "4i", 0.4598, 0, 0.2321], ["F", "4i", 0.2149, 0, 0.2486]], "relaxed_in": "r²SCAN+rVV10", "starting_structure": "a calculated one from the Alexandria database"}, "ground_state": {"method": "r²SCAN+rVV10", "program": "our DFT code", "energy_above_hull_meV_per_atom": 52, "magnetic_order": "none"}, "run_times": {"this_property": ["Our DFT code, r²SCAN+rVV10 single point with Bader charges (8 atoms, 324 k-points): 34 s on 16 vCPUs (Intel Xeon)."]}}